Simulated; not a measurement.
{"formula": "Li6AuCd5", "space_group": "Immm", "property": "plasma frequency and Fermi velocity", "method": {"name": "r²SCAN", "program": "The DFT code and BoltzTraP2 26.3.1", "known_error": "In our tests on 28 metals, its plasma frequencies missed the measured ones by 13% in the median and were mostly too high, most of all in the magnets Fe and FeSn, at 1.7 and 2.6 times the measured."}, "notes": ["BoltzTraP2 interpolated the bands from 6312 irreducible k-points. The sums over the Fermi surface are at 300 K, without spin–orbit coupling. The plasma frequency is Drude's, unscreened. All electrons are taken to have one mean free path λ, which isn't calculated. Correlations that make electrons heavier are left out."], "structure": {"cell": {"a": 4.576, "b": 6.561, "c": 13.743}, "sites": [["Li", "4g", 0, 0.2296, 0], ["Li", "8l", 0, 0.2604, 0.34], ["Au", "2b", 0, 0.5, 0.5], ["Cd", "2c", 0.5, 0.5, 0], ["Cd", "4i", 0, 0, 0.1723], ["Cd", "4j", 0.5, 0, 0.3352]], "relaxed_in": "r²SCAN", "starting_structure": "a calculated one from the Alexandria database"}, "values": {"plasma_frequency_eV": 6.92, "rms_fermi_velocity_1e5_m_per_s": 10.3, "resistivity_times_mean_free_path_1e-16_ohm_m2": 11.2, "lowest_plasma_frequency_eV": 6.72, "highest_plasma_frequency_eV": 7.14, "resistivity_times_mean_free_path_along_best_axis_1e-16_ohm_m2": 10.6, "resistivity_times_mean_free_path_along_worst_axis_1e-16_ohm_m2": 11.9}, "ground_state": {"method": "r²SCAN", "program": "dft", "energy_above_hull_meV_per_atom": 24, "magnetic_order": "none"}, "notes_on_the_results": {"notes": ["The plasma frequency is 7.14 eV along a, 6.90 along b and 6.72 along c, with a root mean square of 6.92. On their own k-mesh, these sums have 0.30 states per eV and atom at the Fermi level.", "The resistivity times λ is 10.6 × 10⁻¹⁶ Ω m² along a, 11.0 along b and 11.9 along c, with a harmonic mean of 11.2.", "The remaining notes are on the crystal's structure and ground state.", "The crystal's relaxation began in space group C2/m with 12 atoms in the primitive cell, and ended within 0.03 Å of the higher symmetry of space group Immm."]}, "run_times": {"this_property": ["r²SCAN single point with band energies, 13 runs (12 atoms, 250 k-points): from 11 s (bands at 107 k-points) to 79 s (bands at 1,578 k-points) on 16 vCPUs (Intel Xeon), summing to 6.5 min.", "BoltzTraP2, band interpolation and Boltzmann transport, 4 runs (12 atoms, 8 bands): from 12 s (318 irreducible k-points) to 37 s (2,209 irreducible k-points) on 4 vCPUs (AMD EPYC), summing to 92 s.", "BoltzTraP2, band interpolation and Boltzmann transport (12 atoms, 8 bands, 6,312 irreducible k-points): 2.1 min on 32 vCPUs (AMD EPYC).", "Together these used 2.9 vCPU-hours."]}}